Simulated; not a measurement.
{"film": "amorphous In–Ga oxide (In:Ga = 1:2)", "defect": "an oxygen vacancy", "method": "Plane-wave PAW DFT in VASP 6.6.1, with the potentials In_d, Ga_d_GW, Zn, O and H, at 450 eV, in a periodic amorphous cell of about 72 metal atoms, made self-consistent at the one k-point (¼, ¼, ¼). Each run begins with a rough one in PBEsol, which in a charged cell gives a BRMIX warning, as it starts from neutral atoms. Every run is a single point at a structure that r²SCAN relaxed in our DFT code, in a cell that a learned potential had quenched. A defect's structure is a minimum from a search about one site. It needn't be the lowest there, nor its charge the stable one. The cell has one defect for about 100 O, and a uniform background cancels any charge. Its O are matched to the perfect film's by the least movement, which also names any vacant site, and a distance from the defect is from the nearest of that site and its H. The O K edge is the absorption of X-rays by one O's 1s electron, in the dipole approximation, as the mean of three polarisations. The cell is made self-consistent, without spin, with a whole 1s electron or half of one taken from that O and from the cell, in the meta-GGA r²SCAN or LAK. With that density held, the empty levels are found at four special k-points. A line's energy is its level, plus the cost in total energy of the whole hole in the same functional, plus one constant for each method, which puts crystalline ZnO's highest peak at 537.6 eV, the median of seven published spectra, which span 1.1 eV. Lines are Gaussians, 1 eV wide at half height, and there are no vibrations or excitations of a second electron. Everything is for 528 to 548 eV. The edge is where the cross-section first reaches 0.25 Mb, the mean energy is weighted by it, and a peak is a maximum that stands out by 3% of the highest. An initial-state shift is the depth of r²SCAN's 1s level with no hole, less the mean in the perfect cell. For that, the levels of the half of the atoms that lie furthest from the defect are aligned with the perfect cell's. The O is the hydroxyl's, or at a vacancy the one within 4 Å whose level the vacancy changes most, up or down. It's compared with the O at the same site of the perfect film. A film's spectrum would be the mean over all its O. The initial-state shifts aren't corrected for the charged defect's periodic images or background. In, Ga and Zn count as bonded to O within 2.65, 2.35 and 2.5 Å, and to H within 2.45, 2.2 and 2.25, and H to O within 1.3.", "film's_making": "The film is modelled by 8 cubic, periodic and stoichiometric cells of 180 atoms, with no surface and no hydrogen of their own. A learned potential cooled each from a melt, at 10 K/ps from 1,900 to 700 K, at no pressure. r²SCAN relaxed the cells to zero pressure, though a cube keeps a shear stress of about 1 GPa, and aged them: it put a vacancy (neutral, and +2) or a proton at each O, or a hydride beside each metal atom, relaxed, undid that and relaxed again, and kept any form that was over 0.04 eV lower with no O–O or metal–metal bond. A wider search can still find lower ones. A sputtered or ALD film isn't made so, and its structure may differ.", "known_errors": "At three sites in r²SCAN with a whole hole, a 3×3×3 mesh in place of the four k-points changed the cross-section by 1% on average, and moved the edge and peaks by at most 0.1 eV, though a faint peak can come or go. No larger cell was tried, and no second code has repeated a spectrum.", "lab_check": "Six measured peaks of crystalline β-Ga₂O₃, In₂O₃ and Mg(OH)₂ were compared with our nearest ones. On the scale that we had fixed beforehand, from the highest peaks of ZnO and MgO, r²SCAN's with a whole hole were 1.0 eV off on average, or 30% of the peaks' spacing, which misses our bar of 15%. That matched different peaks of MgO, so after seeing the spectra we set the scale here on ZnO alone. On it the miss is 0.5 eV (15%) with a whole hole in either functional, which is no fresh test. Half a hole does as well on the oxides, but gives no separate first peak in the hydroxide. The heights weren't checked, and we found no measured spectrum of a film like these or of a defect.", "series": "O K edges: oxygen vacancies in amorphous In–Ga oxide (In:Ga = 1:2)", "cell": {"name": "cell 8, site 147", "atoms_with_no_defect": "In24 Ga48 O108", "side_Å": 13.18, "film's_density_g/cm³": 5.82}, "charge": "+2", "metals_about_the_vacant_site_in_the_perfect_film": "InGa2", "atoms_within_4_Å_of_the_defect_or_described_below,_by_their_numbers_in_this_cell,_xyz_in_Å": "the vacant site: 0.00 0.00 0.00; O 116: 0.93 -0.50 1.30; Ga 54: 1.73 -1.02 -0.33; Ga 49: -0.89 -0.61 1.75; O 165: 0.52 -1.22 -1.75; In 1: -1.51 -0.64 -1.50; O 138: -2.22 -0.52 0.49; O 170: -1.13 1.56 -1.43; O 82: 2.82 0.43 -0.78; Ga 45: 0.34 2.24 -2.34; O 107: -1.23 0.64 3.03; O 146: -0.82 -2.37 2.30; O 152: 1.36 3.00 -1.05; Ga 27: 1.84 -0.41 3.00; O 120: -1.69 -2.88 -1.61; In 16: 2.96 2.39 0.12; O 113: 3.06 -2.27 -0.14; O 166: 1.47 1.17 -3.35; O 159: 0.69 -3.78 0.01; O 78: 0.69 3.16 2.18; Ga 44: -2.13 3.13 -1.02", "O": "atom 116", "is": "the most changed O within 4 Å", "neighbours_(and_how_many_O_each_metal_has)": "Ga at 1.87 Å (4 O), Ga at 1.89 Å (4 O), Ga at 1.93 Å (4 O)", "from_the_defect_Å": 1.67, "in_the_perfect_film": "Ga at 1.83 Å (4 O), Ga at 2.04 Å (5 O), Ga at 2.06 Å (5 O), Ga at 2.10 Å (5 O)", "moved_from_there_Å": 0.86, "initial-state_shift_in_r²SCAN_eV": 1.06, "of_which_the_change_from_the_perfect_film_eV": 1.33, "absorption_in_the_perfect_film": {"cross-section_in_Mb_at_every_0.5_eV_from_528_eV": {"r²SCAN, whole hole": "0.00 0.00 0.00 0.00 0.00 0.00 0.01 0.03 0.07 0.14 0.26 0.50 0.88 1.19 1.21 0.98 0.83 0.83 0.80 0.73 0.69 0.70 0.80 0.85 0.76 0.70 0.68 0.60 0.49 0.45 0.46 0.44 0.42 0.42 0.40 0.34 0.29 0.32 0.37 0.38 0.36", "r²SCAN, half a hole": "0.00 0.00 0.00 0.00 0.00 0.01 0.03 0.06 0.09 0.14 0.24 0.42 0.68 0.95 1.02 1.01 1.03 0.98 0.91 0.84 0.78 0.85 0.98 0.99 0.94 0.96 0.93 0.79 0.66 0.61 0.58 0.54 0.53 0.53 0.46 0.38 0.37 0.43 0.45 0.44 0.44", "LAK, whole hole": "0.00 0.00 0.00 0.00 0.00 0.00 0.01 0.04 0.08 0.15 0.28 0.50 0.87 1.18 1.18 0.92 0.79 0.79 0.76 0.69 0.65 0.65 0.74 0.80 0.73 0.67 0.65 0.59 0.50 0.46 0.46 0.44 0.42 0.41 0.39 0.32 0.28 0.31 0.36 0.37 0.35"}, "peaks_in_eV_(and_Mb)": {"r²SCAN, whole hole": "534.8 (1.24), 539.4 (0.85)", "r²SCAN, half a hole": "535.9 (1.03), 539.2 (1.01)", "LAK, whole hole": "534.7 (1.22), 539.4 (0.80)"}, "edge_eV": {"r²SCAN, whole hole": 532.97, "r²SCAN, half a hole": 533.04, "LAK, whole hole": 532.91}, "mean_energy_eV": {"r²SCAN, whole hole": 539.05, "r²SCAN, half a hole": 539.48, "LAK, whole hole": 539.04}}, "absorption_with_the_defect": {"cross-section_in_Mb_at_every_0.5_eV_from_528_eV": {"r²SCAN, whole hole": "0.00 0.00 0.00 0.00 0.00 0.00 0.00 0.01 0.03 0.10 0.21 0.40 0.77 1.20 1.47 1.37 1.05 0.97 1.06 1.11 1.01 0.77 0.59 0.53 0.52 0.50 0.43 0.34 0.30 0.31 0.30 0.30 0.29 0.32 0.33 0.33 0.35 0.38 0.40 0.40 0.41", "r²SCAN, half a hole": "0.00 0.00 0.00 0.00 0.00 0.00 0.00 0.02 0.06 0.11 0.18 0.30 0.49 0.76 1.06 1.24 1.22 1.28 1.38 1.38 1.28 1.07 0.89 0.82 0.80 0.74 0.58 0.47 0.43 0.41 0.39 0.36 0.38 0.39 0.37 0.37 0.40 0.43 0.45 0.47 0.47", "LAK, whole hole": "0.00 0.00 0.00 0.00 0.00 0.00 0.00 0.01 0.04 0.10 0.21 0.41 0.78 1.22 1.48 1.34 1.02 0.93 1.01 1.05 0.95 0.73 0.56 0.50 0.49 0.49 0.43 0.34 0.29 0.30 0.30 0.29 0.29 0.31 0.32 0.33 0.35 0.38 0.39 0.39 0.39"}, "peaks_in_eV_(and_Mb)": {"r²SCAN, whole hole": "535.1 (1.48), 537.4 (1.11)", "r²SCAN, half a hole": "537.2 (1.39)", "LAK, whole hole": "535.1 (1.49), 537.4 (1.05)"}, "edge_eV": {"r²SCAN, whole hole": 533.14, "r²SCAN, half a hole": 533.34, "LAK, whole hole": 533.13}, "mean_energy_eV": {"r²SCAN, whole hole": 538.68, "r²SCAN, half a hole": 539.15, "LAK, whole hole": 538.65}}, "change_from_the_perfect_film_eV": {"edge": {"r²SCAN, whole hole": 0.17, "r²SCAN, half a hole": 0.3, "LAK, whole hole": 0.22}, "mean energy": {"r²SCAN, whole hole": -0.37, "r²SCAN, half a hole": -0.33, "LAK, whole hole": -0.39}}, "run_times": ["r²SCAN ground state, with core levels and field gradients, in VASP, 2 runs (179 to 180 atoms): 598 to 852 s each on 16 vCPUs (AMD EPYC).", "r²SCAN single point with a core hole, and its absorption at that density, in VASP, 2 runs (179 to 180 atoms): 1,678 to 3,365 s each on 16 vCPUs (AMD EPYC).", "r²SCAN single point with half a core hole, and its absorption at that density, in VASP, 2 runs (179 to 180 atoms): 2,436 to 2,465 s each on 16 vCPUs (AMD EPYC).", "LAK single point with a core hole, and its absorption at that density, in VASP, 2 runs (179 to 180 atoms): 2,806 to 2,884 s each on 16 vCPUs (AMD EPYC, Intel Xeon).", "LAK ground state, with core levels and field gradients, in VASP, 2 runs (179 to 180 atoms): 830 to 916 s each on 16 vCPUs (AMD EPYC, Intel Xeon)."]}